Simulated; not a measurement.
{"formula": "BeSiN2", "space_group": "Pna2_1", "property": "the elastic constants, and the bulk, shear and Young's moduli", "method": {"name": "small strains, starting from the crystal as relaxed in vdW-DF-cx", "program": "VASP 6.6.1", "run_in": "vdW-DF-cx", "as_run": ["VASP strained the relaxed crystal, in vdW-DF-cx."], "in_general": "The cell is strained slightly along each independent direction, its atoms are relaxed, and the elastic constants are read from the stresses, in the ground state's own method and magnetic order. The moduli are Hill's means for a dense polycrystal at 0 K. They say how a perfect crystal gives at first, and nothing of when it yields or breaks. Our DFT code, VASP or ABINIT gives the forces and stresses, and our own scripts fit the constants to them. Outside our DFT code they also relax the atoms, and they correct VASP's stress for its cutoff."}, "notes": ["VASP strained the relaxed crystal, in vdW-DF-cx."], "values": {"bulk_modulus_in_GPa": 223, "shear_modulus_in_GPa": 173, "Young's_modulus_in_GPa": 412}, "structure": {"cell": {"a": 4.987, "b": 5.76, "c": 4.69}, "sites": [["Be", "4a", 0.0826, 0.1252, 0], ["Si", "4a", 0.0854, 0.6251, -0.0005], ["N", "4a", 0.0839, 0.1273, 0.3783], ["N", "4a", 0.0799, 0.6229, 0.3747]], "relaxed_in": "vdW-DF-cx", "starting_structure": "a measured one from the Crystallography Open Database"}, "notes_on_the_results": {"notes": ["Elastic constants in GPa (atoms relaxed under strains of about 1%, x along a and y in the plane of a and b): C₁₁ = 492, C₁₂ = 121, C₁₃ = 76.9, C₂₂ = 458, C₂₃ = 75.3, C₃₃ = 510, C₄₄ = 153, C₅₅ = 145, C₆₆ = 180.", "A polycrystal, by Hill's mean: bulk modulus 223 GPa, shear modulus 173 GPa, Young's modulus 412 GPa, Poisson's ratio 0.19."]}, "run_times": {"this_calculation": ["The learned potential PET-OMat, finite-difference Hessian to precondition DFT's relaxation, 6 runs (16 atoms): 13 to 15 s each on 4 vCPUs (AMD EPYC), summing to 83 s.", "VASP, vdW-DF-cx relaxation in a fixed cell for the elastic constants, 6 runs (16 atoms, 150 k-points, 3 steps): 82 s to 1.9 min each on 32 vCPUs, summing to 10 min.", "Together these used 5.4 vCPU-hours."]}}